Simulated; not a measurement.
{"formula": "NaNpO4", "space_group": "Cmmm", "property": "effective masses", "method": {"name": "r²SCAN without spin–orbit coupling or phonons, as the bare bands' conductivity masses, averaged over each edge's carriers at 300 K", "program": "The DFT code and BoltzTraP2 26.3.1"}, "notes": ["A carrier's mass is the harmonic mean over directions.", "The distance to the next band is the least at one k-point, among the states within 0.1 eV of the edge.", "Values are capped at 50 mₑ. A heavier mass is only rough, and the interpolation's noise can make it far too light.", "In reality an actinide's 5f bands are much changed by spin–orbit coupling and by correlation, which are left out, so the figures for any edge that is made of them are only a rough guide.", "Coordinates of k are in the reciprocal axes of the conventional cell.", "The remaining notes are on the crystal's structure and ground state.", "Where empty 5f levels set the gap, that in r²SCAN can be far narrower than a hybrid functional's, and we haven't tested it against measurement.", "With spin–orbit coupling a gap in r²SCAN is usually too narrow, so it needn't be nearer the real one than the gap without."], "caution": "Some of these results are doubtful; see the notes after them.", "structure": {"cell": {"a": 6.868, "b": 7.188, "c": 3.461}, "sites": [["Na", "2a", 0, 0, 0], ["Np", "2c", 0.5, 0, 0.5], ["O", "4h", 0.2353, 0, 0.5], ["O", "4i", 0, 0.3272, 0]], "relaxed_in": "r²SCAN", "starting_structure": "a calculated one from the Alexandria database"}, "values": {"electron_mass_mₑ": 7.4, "electron_masses_by_direction_mₑ": {"along c": 2.8, "along b": 39, "along a": "over 50"}, "electron_density_of_states_mass_mₑ": 23, "effective_density_of_conduction_states_at_300_K_per_cm3": 2.8e+21, "conduction_bottom_at": "zone-boundary point k = (0, 1, 0)", "distance_to_the_next_conduction_band_eV": 0.0, "hole_mass_mₑ": 4.3, "hole_masses_by_direction_mₑ": {"along a": 2.5, "along c": 3.7, "along b": 31}, "hole_density_of_states_mass_mₑ": 5.5, "effective_density_of_valence_states_at_300_K_per_cm3": 3.2e+20, "valence_top_at": "Γ", "distance_to_the_next_valence_band_eV": 0.34}, "ground_state": {"method": "r²SCAN", "program": "dft", "energy_above_hull_meV_per_atom": 68, "magnetic_order": "none"}, "notes_on_the_results": {"notes": ["The conduction band comes within 0.02 eV of its bottom at Γ too.", "Electrons, whose edge lies at the zone-boundary point k = (0, 1, 0): 2.78 mₑ along c, 38.8 along b and 55 along a, with a harmonic mean of 7.43. Their band comes within 0.02 eV of that edge at Γ, where the gap counts as direct. Their density-of-states mass, with all bands and valleys, is 23.2 mₑ. At the edge's own wavevector, the next band lies 0.03 eV higher. Among the states within 0.1 eV of the edge, that vertical distance falls to zero.", "The gap of these bands, 1.28 eV, is well under HSE06's with spin–orbit coupling, 2.46, so their edges may be other states than the real ones, or have other shapes."], "on_the_method": {"known_error": "We have no test on bands as narrow as its electrons' and holes', whose masses depend strongly on the functional, and whose real carriers often hop as small polarons."}}, "run_times": {"this_property": ["r²SCAN single point with band energies, 5 runs (6 atoms, 120 k-points): from 7 s (bands at 111 k-points) to 14 s (bands at 320 k-points) on 4 vCPUs (Intel Xeon), summing to 59 s.", "BoltzTraP2, band interpolation and Boltzmann transport (6 atoms, 4 bands, 599 irreducible k-points): 10 s on 4 vCPUs (Intel Xeon).", "Together these used 4.6 vCPU-minutes."]}}